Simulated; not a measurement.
{"formula": "C5H12CuIN2S", "space_group": "P-1", "property": "band gap under pressure", "method": {"name": "r²SCAN+rVV10, from cells of slightly less and more volume with the shape and atoms relaxed, at 0 K", "program": "dft", "known_error": "In our tests of r²SCAN on nine mostly stiff crystals without moments, the gap's dE/d ln V was on average 1.0 eV from the measured one and its dE/dP 7 meV per GPa, though a soft crystal's error per GPa can be many times that."}, "notes": ["Its molecules, chains or layers are only weakly bound to one another, so the modulus, and any slope per GPa, is rough.", "The slopes leave out spin–orbit coupling, which can change them.", "The remaining notes are on the crystal's structure and ground state.", "r²SCAN binds monovalent Cu in halides too weakly against divalent Cu and the metal, by 0.3 to 0.5 eV for each Cu atom in our tests against measurement. So it makes the real CuCl, CuBr and CuI unstable, and halides with less Cu too stable.", "r²SCAN+rVV10 puts Cu's and Ag's filled d levels too high, so such a compound's gap is typically 0.6 to 1.1 eV too narrow, and can close."], "caution": "Some of these results are doubtful; see the notes after them.", "structure": {"cell": {"a": 5.83, "b": 7.522, "c": 11.265, "alpha": 103.64, "beta": 94.93, "gamma": 89.76}, "sites": [["N", "2i", 0.0206, 0.3124, 0.1802], ["N", "2i", 0.1046, 0.202, 0.5711], ["H", "2i", 0.0109, 0.9691, 0.8256], ["H", "2i", 0.029, 0.4075, 0.8147], ["H", "2i", 0.059, 0.253, -0.0095], ["H", "2i", 0.0612, 0.379, 0.3735], ["H", "2i", 0.2311, 0.83, 0.7531], ["H", "2i", 0.2309, 0.8801, 0.9165], ["H", "2i", 0.2406, 0.5106, 0.7469], ["H", "2i", 0.2408, 0.5622, 0.9104], ["H", "2i", 0.272, 0.4065, 0.0848], ["H", "2i", 0.2805, 0.167, 0.0811], ["H", "2i", 0.2794, 0.47, 0.3017], ["H", "2i", 0.2734, 0.2305, 0.3], ["Cu", "2i", 0.4057, 0.1072, 0.5978], ["C", "2i", 0.0879, 0.7918, 0.467], ["C", "2i", 0.1242, 0.8548, 0.8297], ["C", "2i", 0.1342, 0.5299, 0.8236], ["C", "2i", 0.1697, 0.2824, 0.076], ["C", "2i", 0.1705, 0.3511, 0.298], ["S", "2i", 0.3565, 0.7817, 0.5235], ["I", "2i", 0.4166, 0.8146, 0.1743]], "relaxed_in": "r²SCAN+rVV10", "starting_structure": "a measured one from the Crystallography Open Database"}, "values": {"gap_slope_with_pressure_meV_per_GPa": 138, "gap_slope_with_log_volume_eV": -2.01, "least_direct_gap_slope_with_log_volume_eV": -0.27, "hydrostatic_bulk_modulus_GPa": 14.5}, "ground_state": {"method": "r²SCAN+rVV10", "program": "dft", "energy_above_hull_meV_per_atom": 159, "band_gap_eV": 3.14, "band_gap_with_spin_orbit_eV": 3.13, "magnetic_order": "none"}, "notes_on_the_results": {"notes": ["With 2% less and more volume (steps of 0.02 in ln V), and the shape and atoms relaxed, the pressure changes by +0.31 and −0.27 GPa, which is a bulk modulus of 14.5 GPa. Each 1% of volume changes a by 0.20%, b by 0.52% and c by 0.34%, and the angles too.", "The r²SCAN+rVV10 gap changes by +40 meV when squeezed and by −41 meV when stretched, so dE/d ln V is −2.01 eV and dE/dP is 138.3 meV per GPa.", "The least direct gap changes by +5 meV when squeezed and by −6 meV when stretched, so its dE/d ln V is −0.27 eV and its dE/dP is 18.7 meV per GPa.", "A slope of under 1 eV in the volume is within the method's error, so even its sign is unsure.", "The remaining notes are on the crystal's structure and ground state.", "Its volume ends 7% smaller than in the measured structure from which it began. The calculation leaves out thermal and zero-point expansion."]}, "run_times": {"this_property": ["r²SCAN+rVV10 relaxation in a fixed cell, 9 runs (44 atoms, 90 k-points): from 22 s (1 step) to 67 s (6 steps) on 16 vCPUs (AMD EPYC), summing to 7.2 min.", "r²SCAN+rVV10 single point with band energies, 3 runs (44 atoms, 24 k-points, bands at 41 k-points): 12 to 14 s each on 16 vCPUs (AMD EPYC), summing to 39 s.", "Together these used 2.1 vCPU-hours."]}}